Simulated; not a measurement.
{"formula": "Al2Te5", "space_group": "C2/m", "property": "Seebeck coefficient against doping and temperature", "of": {"carriers": "holes"}, "method": {"name": "Boltzmann equation at a constant relaxation time, on HSE06's bands with spin–orbit coupling, as our own script fitted them to its levels and r²SCAN's", "program": "The DFT code and BoltzTraP2 26.3.1"}, "notes": ["BoltzTraP2 interpolated the bands from 508 k-points that symmetry leaves distinct, and misses further points near the edges by about 2 meV.", "Each mass is that of one parabolic band with as many holes and the same conductivity or Seebeck coefficient.", "The values without an axis are for grains of all orientations side by side. In so low a symmetry the axes are the conductivity's principal ones, which are found anew at each doping and temperature.", "While one sign of carrier conducts, the coefficient depends on how the relaxation time changes with energy, and not on its length. The second set of values has scattering in proportion to the density of states, which in doped crystals missed measurements by more, nearly always falling short, and sometimes had the wrong sign.", "Doping only moves the Fermi level in the static crystal's bands, which is crude at 10²¹ per cm³. Phonon drag and polarons are left out, and whether the crystal can be so doped or so heated isn't calculated.", "The remaining notes are on the crystal's structure and ground state.", "Without spin–orbit coupling, a narrow gap in r²SCAN+rVV10 of a compound of Sb, Te, Hg or Tl can be too wide as well as too narrow."], "caution": "Some of these results are doubtful; see the notes after them.", "values": {"net_doping_per_cm3": [1e+18, 1e+19, 1e+20, 1e+21], "seebeck_coefficient_microvolt_per_K": {"300 K": [507, 312, 148, 56], "600 K": [632, 434, 247, 94], "900 K": [692, 495, 301, 124]}, "seebeck_coefficient_with_scattering_by_density_of_states_microvolt_per_K": {"300 K": [431, 238, 68, 8], "600 K": [537, 340, 152, 40], "900 K": [605, 411, 219, 75]}, "seebeck_coefficient_by_axis_microvolt_per_K": {"best conducting": {"300 K": [503, 308, 140, 52], "600 K": [623, 426, 239, 91], "900 K": [686, 490, 296, 124]}, "second": {"300 K": [516, 322, 163, 60], "600 K": [648, 450, 262, 94], "900 K": [698, 501, 305, 117]}, "third": {"300 K": [517, 323, 158, 62], "600 K": [646, 449, 261, 106], "900 K": [708, 513, 319, 144]}}, "conductivity_over_relaxation_time_1e18_per_ohm_m_s": {"300 K": [0.06, 0.59, 5.3, 31], "600 K": [0.042, 0.42, 3.9, 27], "900 K": [0.032, 0.32, 3.1, 23]}, "conductivity_over_relaxation_time_by_axis_1e18_per_ohm_m_s": {"best conducting": {"300 K": [0.12, 1.2, 11, 54], "600 K": [0.082, 0.81, 7.5, 48], "900 K": [0.06, 0.59, 5.7, 42]}, "second": {"300 K": [0.045, 0.45, 4.2, 32], "600 K": [0.036, 0.36, 3.4, 26], "900 K": [0.029, 0.28, 2.8, 22]}, "third": {"300 K": [0.012, 0.12, 1.1, 7.3], "600 K": [0.0091, 0.091, 0.87, 6.5], "900 K": [0.0074, 0.074, 0.72, 5.9]}}, "undoped_seebeck_coefficient_microvolt_per_K": {"900 K": -166}, "undoped_seebeck_coefficient_with_scattering_by_density_of_states_microvolt_per_K": {"900 K": -514}, "undoped_seebeck_coefficient_by_axis_microvolt_per_K": {"best conducting": {"900 K": -200}, "second": {"900 K": -87}, "third": {"900 K": -142}}, "undoped_conductivity_over_relaxation_time_1e18_per_ohm_m_s": {"900 K": 0.0018}, "undoped_conductivity_over_relaxation_time_by_axis_1e18_per_ohm_m_s": {"best conducting": {"900 K": 0.0034}, "second": {"900 K": 0.0013}, "third": {"900 K": 0.00057}}, "undoped_carriers_of_each_sign_per_cm3": {"900 K": 2.2e+16}, "fermi_level_below_the_valence_band_top_eV": {"300 K": [-0.09, -0.02, 0.06, 0.19], "600 K": [-0.25, -0.13, 0.0, 0.17], "900 K": [-0.44, -0.26, -0.08, 0.15]}, "conductivity_mass_in_electron_masses": {"300 K": [0.47, 0.47, 0.53, 0.91], "600 K": [0.66, 0.67, 0.72, 1.1], "900 K": [0.88, 0.89, 0.92, 1.2]}, "seebeck_mass_in_electron_masses": {"300 K": [1.1, 1.1, 1.3, 1.9], "600 K": [1.5, 1.5, 1.5, 1.7], "900 K": [1.6, 1.6, 1.6, 1.6]}, "highest_power_factor_over_relaxation_time_1e10_W_per_m_K2_s": {"300 K": 14, "600 K": 30, "900 K": 40}, "doping_at_that_power_factor_per_cm3": {"300 K": 4e+20, "600 K": 4e+20, "900 K": 5e+20}, "seebeck_coefficient_at_that_power_factor_microvolt_per_K": {"300 K": 92, "600 K": 156, "900 K": 174}, "with_a_coefficient_of_at_least_100_microvolt_per_K": {"highest_power_factor_over_relaxation_time_1e10_W_per_m_K2_s": {"300 K": 13}, "doping_at_that_power_factor_per_cm3": {"300 K": 3e+20}, "seebeck_coefficient_at_that_power_factor_microvolt_per_K": {"300 K": 100}}, "gap_of_these_bands_eV": 1.38}, "structure": {"cell": {"a": 13.705, "b": 4.168, "c": 9.945, "beta": 126.79}, "sites": [["Al", "4i", 0.3726, 0, 0.5972], ["Te", "2a", 0, 0, 0], ["Te", "4i", 0.182, 0, 0.607], ["Te", "4i", 0.4116, 0, 0.1242]], "relaxed_in": "r²SCAN+rVV10", "starting_structure": "a calculated one from the Materials Project"}, "ground_state": {"method": "r²SCAN+rVV10", "program": "dft", "energy_above_hull_meV_per_atom": 0, "magnetic_order": "none"}, "notes_on_the_results": {"notes": ["The bands are r²SCAN's, corrected by a fit to HSE06's own levels at 60 k-points. Near the edges the fit misses a point that is left out of it by about 9 meV, on average.", "The bands have a gap of 1.38 eV, against a gap of 1.16 eV in r²SCAN with spin–orbit coupling.", "Within 0.3 eV of their top, the valence bands have maxima at a point near k = (0.01, 0.18, 0) (2 valleys), at the zone-boundary point k = (0, 0, 0.5) (one valley, 0.11 eV lower), at a point near k = (1, 0.06, 0) (2 valleys, 0.22 eV lower) and at the zone-boundary point k = (0, 0, 0.5) (one valley, 0.26 eV lower). Here k is in the reciprocal axes of the conventional cell. Valleys with a barrier of under 15 meV between them count as one.", "The undoped values hang on the gap, and the coefficient above all on the assumption that electrons and holes have the same relaxation time. At 900 K they hold only for a perfect crystal, since a real one's defects can outnumber so few carriers. At 300 and 600 K the gap is too wide for the sums to give them.", "The highest power factor is sought among the dopings of 10¹⁷ to 10²¹ per cm³ that give the coefficient the carriers' own sign, and leave the Fermi level within 0.5 eV of the gap. At 300 K its coefficient is under 100 μV/K in size, so the carriers' own conduction of heat would leave a poor thermoelectric."], "on_the_method": {"known_error": "In our only tests with gaps over 1 eV in r²SCAN, on three oxides and TiCoSb, whose gaps reach 2.2 eV, it fell short of all 14 measured coefficients, typically by a third."}}, "run_times": {"this_property": ["r²SCAN single point, 2 runs (7 atoms): 9 s (48 k-points) and 14 s (180 k-points) on 4 vCPUs (AMD EPYC).", "r²SCAN single point with band energies, 3 runs (7 atoms, 48 k-points): from 9 s (bands at 10 k-points) to 16 s (bands at 61 k-points) on 4 vCPUs (AMD EPYC), summing to 40 s.", "r²SCAN+SOC single point with band energies, 8 runs (7 atoms, 48 k-points): from 8 s (bands at 11 k-points) to 25 s (bands at 129 k-points) on 16 vCPUs (AMD EPYC), summing to 2.2 min.", "Gaussian-process model of a hybrid's correction to the bands, 4 runs: 2 s each on 4 vCPUs (AMD EPYC), summing to 8 s.", "HSE06+SOC single point with band energies, 3 runs (7 atoms, 24 k-points, light settings): from 1.9 min to 3.1 min (both of those: bands at 15 k-points) on 16 vCPUs (AMD EPYC), summing to 6.9 min.", "BoltzTraP2, band interpolation and Boltzmann transport (7 atoms, 6 bands, 508 irreducible k-points): 7 s on 4 vCPUs (AMD EPYC).", "BoltzTraP2, band interpolation and search for valleys (7 atoms, 6 bands, 508 irreducible k-points): 5 s on 4 vCPUs (AMD EPYC).", "Together these used 2.5 vCPU-hours."]}}